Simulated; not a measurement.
{"formula": "RhSn", "space_group": "P6/mmm", "property": "electric field gradients and quadrupole couplings", "method": {"name": "r²SCAN", "program": "dft", "known_error": "In our tests on 74 crystals, 83 quadrupole couplings of various elements lay typically 10% from the measured ones, and within 25% four times in five, though small ones can be far off."}, "notes": ["The gradients are for atoms at rest. Vzz is the tensor's principal value of largest size. A site's number counts its element's sites in the structure's order.", "Spin–orbit coupling is left out, which can move the gradients at and beside Sn. In our tests it moved some heavy elements' by next to nothing, and Bi's in Bi₂Se₃ by over half."], "caution": "Some of these results are doubtful; see the notes after them.", "values": {"sites": {"Rh": {"Vzz_1e21_V_per_m2": -6.7, "asymmetry": 0.93, "Vzz_axis": "at right angles to c"}, "Sn1": {"Vzz_1e21_V_per_m2": 42.7, "asymmetry": 0.0}, "Sn2": {"Vzz_1e21_V_per_m2": -23.6, "asymmetry": 0.0}}}, "structure": {"cell": {"a": 5.583, "c": 4.311}, "sites": [["Rh", "3f", 0.5, 0, 0], ["Sn", "1a", 0, 0, 0], ["Sn", "2d", "1/3", "2/3", 0.5]], "relaxed_in": "r²SCAN", "starting_structure": "a calculated one from the Alexandria database"}, "ground_state": {"method": "r²SCAN", "program": "dft", "energy_above_hull_meV_per_atom": 18, "magnetic_order": "none"}, "notes_on_the_results": {"notes": ["By Löwdin's projections, Rh's d orbitals hold 8.47 electrons, and dxy + dx²−y² − (dxz + dyz)/2 − dz² is +0.08, with z along the axis of Vzz. These counts move charge from anions to cations, so they compare only between sites with like neighbours, and to about 0.03 electron. A positive imbalance makes Vzz more positive, but uneven p orbitals, which aren't counted, often outweigh it.", "At Sn1 and Sn2, a coarser mesh of k-points may change the gradient by up to a quarter, or by 0.04 × 10²¹ V/m² where it is small.", "Where the asymmetry is near 1, Vzz's sign and axis say little.", "The remaining notes are on the crystal's structure and ground state.", "The crystal lies 18 meV per atom above another structure of this formula, one built by analogy with a form of RhGe, in space group Pnma."]}, "run_times": {"this_property": ["r²SCAN single point with electric field gradients (6 atoms, 4,275 k-points): 10 s on 16 vCPUs (Intel Xeon).", "r²SCAN single point with electric field gradients (6 atoms, 2,160 k-points): 23 s on 4 vCPUs (Intel Xeon).", "r²SCAN single point (6 atoms, 972 k-points): 28 s on 4 vCPUs (Intel Xeon).", "Together these used 6.1 vCPU-minutes."]}}